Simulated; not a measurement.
{"reaction": "[VO₂Cl(H₂O)₃] + H⁺ + e⁻ ⇌ [VOCl(OH)(H₂O)₂] + H₂O", "what": "Reduction of V(V) with 1 × chloride, at a net charge of 0, to V(IV), with a proton for each electron", "ligand": {"name": "chloride", "as_a_neutral_molecule": "HCl", "SMILES_without_its_movable_protons,_and_with_its_donors_numbered": "[Cl-:1]"}, "about": "An equilibrium in water at 25 °C and infinite dilution, of the sort that decides what wet etches, cleans and polishes dissolve and keep in solution. A complex here has one central atom, and is given in its lowest form found, with whatever number of bound waters that has. Ions and ligands are crossed to fill series, so many of these species would really precipitate, polymerise or react further, or form too slowly to be seen, and none of that is considered.", "series": ["Reduction of M(V) with 1 × chloride, at a net charge of 0, to M(IV), with a proton for each electron", "Reduction of V(V) with 1 × L, at a net charge of 0, to V(IV), with a proton for each electron", "Reduction of V(V) with n × chloride, at a net charge of 0, to V(IV), with a proton for each electron", "Reduction of V(V) with 1 × chloride, at a net charge of q, to V(IV), with a proton for each electron"], "method": {"solvent": "There are two models of the water, both inside a continuum. The fuller one gives each solute 12 explicit outer waters, beyond any that are bound to its centre. The other has no outer waters. The continuum has no hydrogen bonds, and hydrates small or highly charged ions too weakly, so without outer waters a reaction that neutralises charge is often too favourable by many powers of ten.", "structures": "The learned potential OrbMol-v2, with a cheap continuum and corrections from DFT, searched the number of bound waters, the donors, the protons' places, the shape and the conformation. The lowest forms were then relaxed in B3LYP-D4 by PySCF, in C-PCM water with SMD's radii, with def2-SVP on H to F, def2-TZVP on heavier atoms (less the main groups' f functions), and diffuse functions on N, chalcogens and halogens. They were ranked by their free energy in ωB97M-V, the main method, less 8 kJ/mol for each bound water, which is our estimate of its gain from outer waters. The lowest was given outer waters, as were any close second and any likely form with one or two more bound waters, which may last only among outer ones. The lowest of those was then taken, by that method and the potential's vibrations, or by DFT's own where those were in doubt. It's used in every method. The model with no outer waters uses the form from which that cluster was begun, which needn't be its own lowest. Except under its clusters, a species is described below as it is with no outer waters.", "outer_waters": "The learned potential searched about 250 arrangements of the outer waters on that form, and B3LYP-D4 relaxed the whole of the likeliest cluster in which the solute keeps its protons and ligands. Its vibrations are from one-sided differences of DFT's forces, less the potential's estimate of their anharmonic error. A solute X has the chemical potential of X(H₂O)₁₂, less that of (H₂O)₁₂ at a twelfth of the liquid's concentration. One minimum so stands for the liquid's many arrangements. Bound waters may come off as it relaxes, which leaves more than 12 outer ones, and those further ones are subtracted at water's own chemical potential. The solute's conformation isn't searched again among the waters, so it may keep an inner hydrogen bond that they would really open. A free ligand, or an ion with only water's ligands, usually has the mean of two or three independent searches. Any CCSD(T) value with outer waters is ωB97M-V's, plus what CCSD(T) changes in the reaction without them, in which each proton is for this counted as H₃O⁺ less H₂O. There is none if a species has another form among the waters.", "free_energies": "All methods share the terms for nuclear motion: a rigid rotor with B3LYP-D4's unscaled harmonic vibrations, from differences of its forces, with Grimme's free-rotor entropy for modes under about 100 cm⁻¹. Small imaginary wavenumbers, which waters' nearly free turns often give, count as real. The terms include the spin's multiplicity and the symmetry number, which for a complex and its clusters is that of its donors on the nearest ideal polyhedron, halved if it's chiral and its ligand isn't. A linear complex has the whole molecule's, if that is larger. Other forms, conformers and orbital degeneracy aren't counted. Solutes are at 1 mol/L, and water is the pure liquid.", "stand_ins": "So it searched again, with a closed-shell element standing in for the centre, for the outer waters of [VO₂Cl(H₂O)₃]. DFT relaxed both results with the real element, and the second was taken if it was clearly lower or a new form.", "energies": "Final energies are single points by PySCF, in the def2-TZVPD basis with density fitting, in SMD's continuum of water at 25 °C, with SMD18's radii for Br and I and at least 2 Å for each metal. Elements past Kr have def2's scalar-relativistic core potentials, and there is no other relativity, no spin–orbit coupling and no counterpoise correction. The second continuum is C-PCM, with 1.2 times the van der Waals radii (1.32 Å for H, and at least 2.4 Å for metals) and no surface tensions. The values in a vacuum are on the same structures. There most ions with two or more negative charges don't bind their last electrons, which only the basis holds in. Open shells are unrestricted. Several fillings of the centre's open shell were tried where its levels lie close.", "water": "With outer waters, a water molecule's chemical potential is the step from (H₂O)₁₂ to (H₂O)₁₃, by the means of about 16 searches of each. Without them, it's that of one molecule in the continuum, at 55.34 mol/L.", "electrons": "The electron is at the standard hydrogen electrode, with H₂ gas at 1 bar calculated in the same method.", "properties": "Charges, spins and Wiberg's bond orders are of ωB97M-V's orbitals in SMD, in intrinsic atomic orbitals that are built on the free atoms' Hartree–Fock orbitals. The frontier levels are that calculation's too, where the lowest empty one is often a diffuse state, and the dipole is about the centre of mass.", "tests": "Of 464 species that were searched again with twice the starts, 13 came out over 14 kJ/mol lower with outer waters, which is 2.5 powers of ten in a constant, and 13 as much higher. The largest fall was 25 kJ/mol. Of 925 searches of outer waters on ions that had several, 1 ended over 25 kJ/mol above their middle one, or the lower of two. Such a stray is left out, but wouldn't be noticed in a complex with a ligand, which nearly always has only one. In 189 reactions with no outer waters, ωB97M-V/def2-QZVPPD was 2.9 kJ/mol from the main method on average (4.2% of their free energies' mean size). In 189 reactions with no outer waters, ωB97M-V by Psi4 was 0.9 kJ/mol from the main method on average (1.3% of their free energies' mean size).", "runs": "The runs below include those on rival forms, whose warnings needn't apply to the forms that are used."}, "results": [{"model": "with 12 outer waters", "equation": "[VO₂Cl(H₂O)₃] + H⁺ + e⁻ ⇌ [VOCl(OH)(H₂O)₂] + H₂O", "known_error": "Against 76 potentials that were measured, or follow from measured constants, ωB97M-V's values with 12 outer waters were 0.20 V off on average (34% of their mean size), with a mean error of +0.12. The other methods' average misses were: PBE0-D3(BJ) 0.19, r²SCAN-D4 0.31, CCSD(T) 0.08 (on 12). Between like-charged cases that differ only in the ion or the ligand, the 104 changes were off by 35% of their measured mean size, and 96% of the 83 of 0.2 V or more had the right sign. Within one oxidation state, the 46 changes were off by 14% of their measured mean size, and 100% of the 35 of 0.2 V or more had the right sign. The check of ωB97M-V, whose marks were 0.3 V, 50% and 85%, was passed. For the 4 with this case's charges, the mean error was +0.08. For the 6 with this ligand, the mean error was +0.02, with a standard deviation of 0.19. Too few have this ion to give an error for those.", "scatter": "Independent searches of one solute's outer waters scatter by about 6 kJ/mol, which here is a standard deviation of about 0.08 in the value.", "standard potential against the hydrogen electrode, in V": {"ωB97M-V": 1.32, "PBE0-D3(BJ)": 1.32, "r²SCAN-D4": 0.68}, "agreement": "The 3 methods agree in sign, and span 0.64, or 48% of ωB97M-V's value. They share the structures and the model of the water, whose errors aren't in that spread."}, {"model": "with no outer waters", "equation": "[VO₂Cl(H₂O)₃] + H⁺ + e⁻ ⇌ [VOCl(OH)(H₂O)₂] + H₂O", "known_error": "Against 76 potentials that were measured, or follow from measured constants, ωB97M-V's values with no outer waters were 0.47 V off on average (83% of their mean size), with a mean error of +0.43. The other methods' average misses were: PBE0-D3(BJ) 0.36, r²SCAN-D4 0.27, LC-ωPBE-D3(BJ) 0.44, CCSD(T) 0.29 (on 12). Between like-charged cases that differ only in the ion or the ligand, the 104 changes were off by 29% of their measured mean size, and 99% of the 83 of 0.2 V or more had the right sign. Within one oxidation state, the 46 changes were off by 18% of their measured mean size, and 100% of the 35 of 0.2 V or more had the right sign. The check of ωB97M-V, whose marks were 0.3 V, 50% and 85%, was missed. For the 4 with this case's charges, the mean error was +0.25. For the 6 with this ligand, the mean error was +0.51, with a standard deviation of 0.38. Too few have this ion to give an error for those.", "standard potential against the hydrogen electrode, in V": {"ωB97M-V": 1.18, "PBE0-D3(BJ)": 1.09, "r²SCAN-D4": 0.5, "LC-ωPBE-D3(BJ)": 1.21}, "agreement": "The 4 methods agree in sign, and span 0.71, or 60% of ωB97M-V's value. They share the structures and the model of the water, whose errors aren't in that spread.", "in_another_continuum": {"ωB97M-V in C-PCM": 1.16}}], "change_per_unit_of_pH_V": -0.059, "free_energy's_parts_kJ_per_mol, with H₂ as the reductant": {"ωB97M-V energy in a vacuum": -123.0, "ωB97M-V SMD solvation": 14.0, "B3LYP-D4 nuclear motion, with spin and symmetry": -5.0, "total with no outer waters": -114.1, "ωB97M-V change to the model with outer waters": -13.0, "total with 12 outer waters": -127.1}, "species": [{"species": "[VO₂Cl(H₂O)₃]", "spin": "singlet", "coordination_number": 6, "shape": "distorted octahedral", "opposite_each_other": ["Cl and H₂O", "H₂O and O", "H₂O and O"], "bonds_to_the_centre": [{"donor": "Cl", "B3LYP-D4_lengths_Å": [2.32], "ωB97M-V_bond_orders": [0.6]}, {"donor": "O", "B3LYP-D4_lengths_Å": [1.609, 1.61], "ωB97M-V_bond_orders": [1.9, 1.89]}, {"donor": "H₂O", "B3LYP-D4_lengths_Å": [2.108, 2.291, 2.329], "ωB97M-V_bond_orders": [0.29, 0.17, 0.15]}], "ωB97M-V_charges_e": {"V": 1.31, "Cl": -0.55, "H₂O, on average": 0.13, "O, on average": -0.58}, "most_positive_proton": {"on": "O", "ωB97M-V_charge_e": 0.443, "B3LYP-D4_bond_length_Å": 0.972}, "ωB97M-V_levels_eV": {"highest filled": -10.284, "lowest empty": -0.135}, "ωB97M-V_dipole_D": 13.92, "ωB97M-V_SMD_solvation_energy_kJ_per_mol": -169.4, "B3LYP-D4_zero_point_energy_kJ_per_mol": 215.9, "symmetry_number": 1, "searched": {"relaxations by the learned potential": 264, "constitutions ranked by DFT": 15, "forms that DFT began to relax": 6}, "other_forms": [{"form": "[VOCl(OH)₂]", "spin": "singlet", "shape": "tetrahedral", "donors": {"Cl": 1, "O": 1, "OH": 2}, "free_energy_above_it_with_no_outer_waters_kJ_per_mol": {"ωB97M-V": -21.8, "PBE0-D3(BJ)": -34.4, "r²SCAN-D4": -25.8, "LC-ωPBE-D3(BJ)": -27.3}}, {"form": "[VO₂Cl(H₂O)₂]", "spin": "singlet", "shape": "trigonal bipyramidal", "donors": {"Cl": 1, "H₂O": 2, "O": 2}, "free_energy_above_it_with_no_outer_waters_kJ_per_mol": {"ωB97M-V": 2.9, "PBE0-D3(BJ)": -1.6, "r²SCAN-D4": 4.3, "LC-ωPBE-D3(BJ)": -1.1}}], "B3LYP-D4_harmonic_wavenumbers_cm⁻¹": "73 113 131 147 159 162 190 191 207 233 248 274 277 312 360 419 434 462 517 568 582 696 939 1005 1556 1567 1585 3726 3748 3756 3804 3826 3834", "B3LYP-D4_atoms_Å": "V 0.000 0.000 0.000; Cl -2.097 0.536 -0.833; O 1.783 0.322 1.076; O -0.698 1.395 1.730; O -0.335 -1.322 0.855; O 0.727 -0.503 -1.345; O 0.635 2.135 -0.533; H 2.121 1.230 0.984; H 0.127 2.835 -0.093; H -1.667 1.437 1.787; H 1.742 0.136 2.029; H -0.405 1.092 2.604; H 0.586 2.329 -1.482", "forms_compared_with_outer_waters": {"about": "Each is from its own search, and as DFT left it. Their free energies are by ωB97M-V and the learned potential's vibrations, and are unsure by about 10 kJ/mol. ", "forms": [{"form": "[VO₂Cl(H₂O)₃]", "spin": "singlet", "shape": "octahedral", "donors": {"Cl": 1, "H₂O": 3, "O": 2}, "free_energy_kJ_per_mol": 0}, {"form": "[VOCl(OH)₂]", "spin": "singlet", "shape": "tetrahedral", "donors": {"Cl": 1, "O": 1, "OH": 2}, "free_energy_kJ_per_mol": 3}]}, "its_clusters_with_outer_waters": [{"hydrogen_bonds_given_to_the_outer_waters": 5, "hydrogen_bonds_taken_from_them": 4, "ωB97M-V_charge_on_them_e": 0.2, "B3LYP-D4_bonds_to_the_centre_Å": {"Cl": [2.392], "O": [1.614, 1.62], "H₂O": [2.051, 2.172, 2.309]}, "ωB97M-V_chemical_potential_less_that_with_no_outer_waters_kJ_per_mol": -3.4}], "the_first_cluster's_B3LYP-D4_atoms_Å": "V 0.000 0.000 0.000; Cl -1.776 1.437 -0.707; O 1.711 -0.663 0.916; O -0.093 1.311 1.898; O -0.933 -1.116 0.712; O 0.377 -0.588 -1.455; O 1.279 1.731 -0.295; H 2.566 -0.278 0.568; H 1.177 2.393 0.402; H -1.020 1.463 2.203; H 1.719 -0.591 1.908; H 0.383 0.878 2.642; H 1.477 2.211 -1.141; O 1.445 -0.262 3.544; H 2.163 0.017 4.131; H 0.831 -0.831 4.084; O 4.028 0.273 -0.088; H 4.081 -0.086 -1.018; H 4.787 -0.110 0.378; O -0.831 4.338 0.428; H -0.109 4.216 1.066; H -1.042 3.431 0.123; O -2.379 -1.023 3.082; H -2.604 -0.073 3.114; H -1.881 -1.106 2.238; O -2.766 1.735 2.442; H -2.968 1.572 1.504; H -2.850 2.716 2.538; O 4.477 2.908 -1.008; H 4.560 3.525 -0.265; H 4.337 2.026 -0.592; O -0.427 -1.652 4.868; H -0.331 -2.616 4.841; H -1.183 -1.448 4.256; O -2.866 4.481 2.391; H -2.171 4.561 1.699; H -2.499 4.931 3.167; O 2.111 3.130 -2.423; H 1.617 3.971 -2.262; H 2.987 3.210 -1.976; O 1.785 0.602 -3.548; H 1.862 1.539 -3.263; H 1.222 0.191 -2.857; O 4.070 -0.580 -2.643; H 4.833 -0.230 -3.126; H 3.279 -0.132 -3.044; O 0.516 5.290 -1.856; H 0.038 5.019 -1.038; H 0.963 6.118 -1.623"}, {"species": "[VOCl(OH)(H₂O)₂]", "spin": "doublet", "spins_tried": ["doublet"], "ωB97M-V_⟨S²⟩": 0.763, "coordination_number": 5, "shape": "distorted trigonal bipyramidal", "opposite_each_other": ["H₂O and H₂O"], "bonds_to_the_centre": [{"donor": "Cl", "B3LYP-D4_lengths_Å": [2.334], "ωB97M-V_bond_orders": [0.55]}, {"donor": "O", "B3LYP-D4_lengths_Å": [1.595], "ωB97M-V_bond_orders": [1.98]}, {"donor": "OH", "B3LYP-D4_lengths_Å": [1.863], "ωB97M-V_bond_orders": [0.7]}, {"donor": "H₂O", "B3LYP-D4_lengths_Å": [2.075, 2.085], "ωB97M-V_bond_orders": [0.32, 0.31]}], "ωB97M-V_charges_e": {"V": 1.35, "Cl": -0.62, "O": -0.59, "H₂O, on average": 0.19, "OH": -0.52}, "ωB97M-V_spin_on_the_centre": 1.11, "most_positive_proton": {"on": "O", "ωB97M-V_charge_e": 0.445, "B3LYP-D4_bond_length_Å": 0.973}, "ωB97M-V_levels_eV": {"highest filled": -9.644, "lowest empty": 0.502}, "ωB97M-V_dipole_D": 4.68, "ωB97M-V_SMD_solvation_energy_kJ_per_mol": -124.7, "B3LYP-D4_zero_point_energy_kJ_per_mol": 177.6, "symmetry_number": 1, "searched": {"relaxations by the learned potential": 132, "constitutions ranked by DFT": 7, "forms that DFT began to relax": 7}, "other_forms": [{"form": "[VOCl(OH)(H₂O)₃]", "spin": "doublet", "shape": "octahedral", "donors": {"Cl": 1, "H₂O": 3, "O": 1, "OH": 1}, "free_energy_above_it_with_no_outer_waters_kJ_per_mol": {"ωB97M-V": 11.7, "PBE0-D3(BJ)": 17.4, "r²SCAN-D4": 13.0, "LC-ωPBE-D3(BJ)": 15.5}}], "B3LYP-D4_harmonic_wavenumbers_cm⁻¹": "82 146 160 178 200 202 226 239 268 293 322 355 382 417 464 597 641 682 805 1016 1568 1601 3725 3731 3787 3800 3807", "B3LYP-D4_atoms_Å": "V 0.000 0.000 0.000; Cl -1.813 -0.374 -1.421; O 1.100 0.955 -0.649; O 0.732 -1.850 -0.623; O 0.426 -0.649 1.693; O -1.215 1.393 0.944; H 0.255 -0.073 2.454; H 0.208 -2.371 -1.254; H -0.805 1.942 1.634; H 1.001 -2.456 0.090; H -1.728 1.995 0.379", "forms_compared_with_outer_waters": {"about": "Each is from its own search, and as DFT left it. Their free energies are by ωB97M-V and the learned potential's vibrations, and are unsure by about 10 kJ/mol. ", "forms": [{"form": "[VOCl(OH)(H₂O)₂]", "spin": "doublet", "shape": "square pyramidal", "donors": {"Cl": 1, "O": 1, "H₂O": 2, "OH": 1}, "free_energy_kJ_per_mol": 0}, {"form": "[VOCl(OH)(H₂O)₃]", "spin": "doublet", "shape": "octahedral", "donors": {"Cl": 1, "H₂O": 3, "O": 1, "OH": 1}, "free_energy_kJ_per_mol": 14}]}, "its_clusters_with_outer_waters": [{"hydrogen_bonds_given_to_the_outer_waters": 5, "hydrogen_bonds_taken_from_them": 3, "ωB97M-V_charge_on_them_e": 0.18, "B3LYP-D4_bonds_to_the_centre_Å": {"Cl": [2.39], "O": [1.593], "OH": [1.92], "H₂O": [1.999, 2.01]}, "ωB97M-V_chemical_potential_less_that_with_no_outer_waters_kJ_per_mol": -25.4}], "the_first_cluster's_B3LYP-D4_atoms_Å": "V 0.000 0.000 0.000; Cl -1.520 -0.426 -1.794; O 1.377 0.462 -0.653; O 0.112 -1.991 0.149; O 0.175 -0.044 1.911; O -1.033 1.700 0.288; H -0.030 0.794 2.361; H -0.222 -2.662 -0.518; H -1.227 2.016 1.218; H 0.571 -2.486 0.888; H -1.750 2.031 -0.329; O -0.777 -3.902 -1.436; H -0.854 -3.608 -2.356; H -1.712 -4.036 -1.130; O 1.367 -3.372 2.035; H 0.738 -3.800 2.636; H 1.770 -2.634 2.560; O -3.356 0.638 3.666; H -4.061 0.602 2.981; H -2.852 -0.195 3.519; O -1.849 -1.540 2.823; H -1.545 -2.361 3.236; H -1.030 -1.057 2.519; O -3.443 -1.595 0.591; H -2.836 -1.627 1.374; H -2.913 -1.190 -0.124; O -3.332 -4.138 -0.496; H -3.442 -3.268 -0.042; H -3.421 -4.803 0.204; O -5.254 2.553 -0.046; H -5.244 1.755 0.540; H -5.313 3.309 0.557; O -1.395 2.289 2.820; H -1.539 3.206 3.097; H -2.167 1.762 3.167; O -2.180 5.069 -2.356; H -2.472 4.184 -2.036; H -2.825 5.308 -3.037; O -2.906 2.581 -1.354; H -2.951 1.862 -2.007; H -3.787 2.573 -0.885; O 2.318 -1.084 3.126; H 2.203 -0.956 4.080; H 1.534 -0.632 2.703; O -5.145 0.323 1.528; H -6.004 -0.078 1.730; H -4.597 -0.401 1.127"}], "run_times": ["a search by a learned potential (OrbMol-v2, with a cheap continuum), with single points by B3LYP-D4 in C-PCM water in PySCF, 2 runs (3 to 13 atoms): 18 to 118 s each on 8 vCPUs (AMD EPYC).", "relaxation of the likeliest forms by B3LYP-D4 in C-PCM water, in PySCF, 2 runs (13 to 14 atoms): 223 to 920 s each on 8 vCPUs (AMD EPYC, Intel Xeon).", "a search by a learned potential (OrbMol-v2, with a cheap continuum), with single points and forces by B3LYP-D4 in C-PCM water in PySCF, 2 runs (14 to 16 atoms): 160 to 287 s each on 8 vCPUs (Intel Xeon).", "relaxation of the likeliest forms by B3LYP-D4 in C-PCM water, in PySCF (3 atoms): 17 s on 4 vCPUs (AMD EPYC).", "vibrations by B3LYP-D4 in C-PCM water, in PySCF, 4 runs (2 to 10 atoms): 5 to 216 s each on 4 vCPUs (AMD EPYC, Intel Xeon).", "def2-TZVPD single points in PySCF, in four functionals in SMD water, and in ωB97M-V also in C-PCM and a vacuum, 10 runs (2 to 14 atoms): 5 to 471 s each on 4 vCPUs (AMD EPYC, Intel Xeon).", "vibrations by B3LYP-D4 in C-PCM water, in PySCF, 3 runs (11 to 14 atoms): 164 to 275 s each on 16 vCPUs (AMD EPYC, Intel Xeon).", "a search for forms with more bound waters by a learned potential (OrbMol-v2, with a cheap continuum), with single points by B3LYP-D4 in C-PCM water in PySCF (16 atoms): 36 s on 8 vCPUs (Intel Xeon).", "a search of outer waters by a learned potential (OrbMol-v2, with a cheap continuum), 4 runs (43 to 50 atoms): 595 to 1,070 s each on 32 vCPUs (AMD EPYC, Intel Xeon).", "relaxation with outer waters by B3LYP-D4 in C-PCM water, in PySCF, 6 runs (43 to 50 atoms): 516 to 1,620 s each on 16 vCPUs (AMD EPYC, Intel Xeon).", "a search of outer waters by a learned potential (OrbMol-v2, with a cheap continuum), with a closed-shell stand-in for the centre, 2 runs (43 to 49 atoms): 1,046 to 1,126 s each on 32 vCPUs (AMD EPYC).", "def2-TZVPD single points in PySCF, in three functionals in SMD water, 4 runs (43 to 50 atoms): 826 to 1,291 s each on 16 vCPUs (AMD EPYC).", "vibrations with outer waters by B3LYP-D4 in C-PCM water, in PySCF, 4 runs (47 to 49 atoms): 1,550 to 2,132 s each on 32 vCPUs (AMD EPYC).", "relaxation by B3LYP-D4 in C-PCM water, in PySCF (2 atoms): 17 s on 4 vCPUs (AMD EPYC)."]}